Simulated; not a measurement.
{"formula": "Tl2Mn(SeO4)2·6H2O", "space_group": "P2_1/c", "property": "electric field gradients and quadrupole couplings", "method": {"name": "r²SCAN+U (U = 1.7 eV on Mn)", "program": "dft", "known_error": "In our tests on 74 crystals, none a known magnet or with a U, 83 quadrupole couplings lay typically 10% from the measured ones, but small ones can be far off, and in four salts with nearly degenerate d orbitals Fe's Mössbauer splittings were mostly 1.6 to 3 times too large."}, "notes": ["The gradients are for atoms at rest. Vzz is the tensor's principal value of largest size. A coupling is the size of eQVzz/h, for the isotope's tabulated quadrupole moment Q (Stone, IAEA, INDC(NDS)-0833, 2021). A site's number counts its element's sites in the structure's order.", "Spin–orbit coupling is left out, which can move the gradients at and beside Tl. In our tests it moved some heavy elements' by next to nothing, and Bi's in Bi₂Se₃ by over half.", "We haven't compared a gradient at Tl with measurement, so the known error doesn't cover it.", "The gradients are those of the magnetic state, whose order, uneven filling of the orbitals or slight distortion can give a site a gradient or an asymmetry that the structure's symmetry forbids. Where it makes a site's atoms differ, the largest is given. An NQR line leaves out the hyperfine field of that order, which would split it.", "Our tests had no ²H. Where water or a CH₃, NH₃ or NH₄ group turns, a measured coupling is an average, and can be far smaller.", "The remaining notes are on the crystal's structure and ground state.", "In our tests on oxides of divalent Mn or Ni, the gap in r²SCAN with a U was mostly too narrow, by up to 1.8 eV.", "With spin–orbit coupling a gap in r²SCAN+U is usually too narrow, so it needn't be nearer the real one than the gap without.", "r²SCAN+U can choose the wrong magnetic order, or give one to a crystal that really has none."], "caution": "Some of these results are doubtful; see the notes after them.", "values": {"sites": {"Tl": {"Vzz_1e21_V_per_m2": -3.51, "asymmetry": 0.77}, "Mn": {"Vzz_1e21_V_per_m2": -2.53, "asymmetry": 0.59, "Vzz_axis": "towards a neighbouring O", "isotope": "55Mn", "quadrupole_coupling_size_MHz": 20.2, "highest_NQR_line_MHz": 5.73}, "H1": {"Vzz_1e21_V_per_m2": 3.29, "asymmetry": 0.1, "isotope": "2H", "quadrupole_coupling_size_MHz": 0.227, "highest_NQR_line_MHz": 0.176}, "H2": {"Vzz_1e21_V_per_m2": 3.11, "asymmetry": 0.11, "isotope": "2H", "quadrupole_coupling_size_MHz": 0.215, "highest_NQR_line_MHz": 0.167}, "H3": {"Vzz_1e21_V_per_m2": 3.47, "asymmetry": 0.11, "isotope": "2H", "quadrupole_coupling_size_MHz": 0.24, "highest_NQR_line_MHz": 0.187}, "H4": {"Vzz_1e21_V_per_m2": 3.37, "asymmetry": 0.12, "isotope": "2H", "quadrupole_coupling_size_MHz": 0.233, "highest_NQR_line_MHz": 0.181}, "H5": {"Vzz_1e21_V_per_m2": 3.24, "asymmetry": 0.13, "isotope": "2H", "quadrupole_coupling_size_MHz": 0.224, "highest_NQR_line_MHz": 0.175}, "H6": {"Vzz_1e21_V_per_m2": 3.39, "asymmetry": 0.13, "isotope": "2H", "quadrupole_coupling_size_MHz": 0.235, "highest_NQR_line_MHz": 0.184}, "Se": {"Vzz_1e21_V_per_m2": -1.8, "asymmetry": 0.48}, "O1": {"Vzz_1e21_V_per_m2": 17.0, "asymmetry": 0.04, "isotope": "17O", "quadrupole_coupling_size_MHz": 10.5, "highest_NQR_line_MHz": 3.15}, "O2": {"Vzz_1e21_V_per_m2": -11.9, "asymmetry": 0.85, "isotope": "17O", "quadrupole_coupling_size_MHz": 7.34, "highest_NQR_line_MHz": 1.99}, "O3": {"Vzz_1e21_V_per_m2": -12.8, "asymmetry": 0.82, "isotope": "17O", "quadrupole_coupling_size_MHz": 7.89, "highest_NQR_line_MHz": 2.15}, "O4": {"Vzz_1e21_V_per_m2": 17.2, "asymmetry": 0.06, "isotope": "17O", "quadrupole_coupling_size_MHz": 10.7, "highest_NQR_line_MHz": 3.2}, "O5": {"Vzz_1e21_V_per_m2": -13.1, "asymmetry": 0.72, "isotope": "17O", "quadrupole_coupling_size_MHz": 8.1, "highest_NQR_line_MHz": 2.25}, "O6": {"Vzz_1e21_V_per_m2": 16.8, "asymmetry": 0.02, "isotope": "17O", "quadrupole_coupling_size_MHz": 10.4, "highest_NQR_line_MHz": 3.11}, "O7": {"Vzz_1e21_V_per_m2": 16.8, "asymmetry": 0.03, "isotope": "17O", "quadrupole_coupling_size_MHz": 10.4, "highest_NQR_line_MHz": 3.11}}}, "structure": {"cell": {"a": 6.339, "b": 12.655, "c": 9.39, "beta": 104.95}, "sites": [["Tl", "4e", 0.3485, 0.1564, 0.6412], ["Mn", "2a", 0, 0, 0], ["H", "4e", 0.0015, 0.1907, 0.8526], ["H", "4e", 0.0685, 0.6016, 0.7678], ["H", "4e", 0.1041, 0.1234, 0.2546], ["H", "4e", 0.3242, 0.0867, 0.2205], ["H", "4e", 0.3367, 0.6449, 0.5226], ["H", "4e", 0.3458, 0.5613, 0.4009], ["Se", "4e", 0.266, 0.6324, 0.0877], ["O", "4e", 0.0316, 0.6755, 0.1128], ["O", "4e", 0.0302, 0.1171, 0.8299], ["O", "4e", 0.1732, 0.1084, 0.1748], ["O", "4e", 0.2262, 0.5643, 0.9343], ["O", "4e", 0.3037, 0.5708, 0.4935], ["O", "4e", 0.3908, 0.555, 0.2258], ["O", "4e", 0.4285, 0.7337, 0.0835]], "relaxed_in": "r²SCAN+U (U = 1.7 eV on Mn)", "starting_structure": "a calculated one from the Open Quantum Materials Database"}, "ground_state": {"method": "r²SCAN+U", "program": "dft", "energy_above_hull_meV_per_atom": 3, "magnetic_order": "ferromagnetic", "kind_of_order_is_decided_in_this_method": false}, "notes_on_the_results": {"notes": ["By Löwdin's projections, Mn's d orbitals hold 5.19 electrons, and dxy + dx²−y² − (dxz + dyz)/2 − dz² is −0.01, with z along the axis of Vzz. These counts move charge from anions to cations, so they compare only between sites with like neighbours, and to about 0.03 electron. A positive imbalance makes Vzz more positive, but uneven p orbitals, which aren't counted, often outweigh it.", "Where the asymmetry is near 1, Vzz's sign and axis say little.", "The remaining notes are on the crystal's structure and ground state.", "The magnetic order is undecided, since the lowest states are too close to rank with confidence.", "The ground state's band edges weren't searched for again with spin–orbit coupling, so its gap with that may be too wide."]}, "run_times": {"this_property": ["r²SCAN+U single point with electric field gradients (62 atoms, 63 k-points, spin-polarised): 89 s on 16 vCPUs (AMD EPYC).", "r²SCAN+U single point (62 atoms, 63 k-points, spin-polarised): 1.8 min on 16 vCPUs (AMD EPYC).", "Together these used 53 vCPU-minutes."]}}